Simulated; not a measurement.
{"formula": "NaBaNpCl6", "space_group": "P-31c", "property": "effective masses", "method": {"name": "r²SCAN+rVV10 without spin–orbit coupling or phonons, as the bare bands' conductivity masses, averaged over each edge's carriers at 300 K", "program": "The DFT code and BoltzTraP2 26.3.1"}, "notes": ["A carrier's mass is the harmonic mean over directions.", "The distance to the next band is the least at one k-point, among the states within 0.1 eV of the edge.", "The masses are averaged over magnetic domains.", "The moments are held in their order, which a real crystal may have lost at 300 K. Another order, even of nearly the same energy, can halve or double a heavy mass.", "Values are capped at 50 mₑ. A heavier mass is only rough, and the interpolation's noise can make it far too light.", "In reality an actinide's 5f bands are much changed by spin–orbit coupling and by correlation, which are left out, so the figures for any edge that is made of them are only a rough guide.", "The remaining notes are on the crystal's structure and ground state.", "A partly filled 5f shell has several states in r²SCAN, and a calculation can end in one that is up to 0.1 eV per atom above the lowest, with another gap and another ranking of the magnetic orders.", "The ground state's moments on neptunium are the spins alone, without the orbital moments that spin–orbit coupling brings. The real moments on neptunium, and their order, may be quite different, or they may vanish.", "r²SCAN puts the filled 5f levels of neptunium too high and the empty ones too low, so the real gap may be much wider than r²SCAN's, as it was by 1.5 to 2 eV in our tests of three dioxides.", "With spin–orbit coupling a gap in r²SCAN+rVV10 is usually too narrow, so it needn't be nearer the real one than the gap without.", "r²SCAN+rVV10 can choose the wrong magnetic order, or give one to a crystal that really has none."], "caution": "Some of these results are doubtful; see the notes after them.", "values": {"electron_mass_mₑ": "over 50", "electron_masses_by_direction_mₑ": {"in the ab plane": "over 50", "along c": "over 50"}, "electron_density_of_states_mass_mₑ": 20, "effective_density_of_conduction_states_at_300_K_per_cm3": 2.3e+21, "distance_to_the_next_conduction_band_of_its_spin_eV": 0.0, "hole_mass_mₑ": "over 50", "hole_masses_by_direction_mₑ": {"in the ab plane": "over 50", "along c": "over 50"}, "hole_density_of_states_mass_mₑ": 21, "effective_density_of_valence_states_at_300_K_per_cm3": 2.4e+21, "distance_to_the_next_valence_band_of_its_spin_eV": 0.0}, "structure": {"cell": {"a": 7.098, "c": 13.019}, "sites": [["Na", "2c", "1/3", "2/3", 0.25], ["Ba", "2b", 0, 0, 0], ["Np", "2d", "2/3", "1/3", 0.25], ["Cl", "12i", 0.0017, 0.359, 0.6318]], "relaxed_in": "r²SCAN+rVV10", "starting_structure": "a calculated one from the Alexandria database"}, "ground_state": {"method": "r²SCAN+rVV10", "program": "dft", "energy_above_hull_meV_per_atom": 93, "magnetic_order": "antiferromagnetic", "kind_of_order_is_decided_in_this_method": false}, "notes_on_the_results": {"notes": ["Electrons: 280 mₑ in the ab plane and 410 along c, with a harmonic mean of 310. Their density-of-states mass, with all bands and valleys, is 20.4 mₑ. At the edge's own wavevector, the next band of its spin lies 0.01 eV higher. Among the states within 0.1 eV of the edge, that vertical distance falls to zero.", "Holes: 220 mₑ in the ab plane and 140 along c, with a harmonic mean of 190. Their density-of-states mass, with all bands and valleys, is 21.0 mₑ. At the edge's own wavevector, the next band of its spin lies 0.03 eV lower. Among the states within 0.1 eV of the edge, that vertical distance falls to zero.", "The gap of these bands, 1.92 eV, is well under HSE06's, 3.84, so their edges may be other states than the real ones, or have other shapes.", "The magnetic cell is twice as large as the crystal's primitive cell. That folds the bands, so the next band can be the same one, brought from another wavevector.", "The interpolation failed our checks on a uniform k-mesh of 54 points, so these masses are from one of 128, with any finer points near the band edges.", "The remaining notes are on the crystal's structure and ground state.", "The magnetic order is undecided, since the states that were compared may fill their orbitals differently.", "In its magnetic order, a distortion strains the crystal by up to 0.8% and shifts atoms by up to 0.03 Å, which is averaged out in the structure that is given.", "The ground state's band edges weren't searched for again with spin–orbit coupling, so its gap with that may be too wide."], "on_the_method": {"known_error": "We have no test on magnets or on bands as narrow as its electrons' and holes', whose masses depend strongly on the functional, and whose real carriers often hop as small polarons."}}, "run_times": {"this_property": ["r²SCAN+rVV10 single point with band energies, 13 runs (36 atoms, 45 k-points, spin-polarised): from 3.3 min (bands at 36 k-points) to 15 min (bands at 160 k-points) on 16 vCPUs, summing to 1.7 h.", "BoltzTraP2, band interpolation and Boltzmann transport, 2 runs (36 atoms, 28 bands): 5 s (20 irreducible k-points) and 5 s (75 irreducible k-points) on 4 vCPUs (AMD EPYC).", "Together these used 27 vCPU-hours."]}}